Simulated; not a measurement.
{"what": "The passage of one Fe atom through monolayer 1H-MoS₂ with three empty S columns about one ring.", "series": ["Metals through monolayer 1H-MoS₂ with three empty S columns about one ring (the metal changes)", "Fe through openings in monolayer 1H-MoS₂ (the opening changes)"], "method": "Plane-wave PAW DFT in our DFT code, with a smooth cutoff about 510 eV, Gaussian smearing of 0.01 eV, a dipole correction and a search for lower electronic states at each minimum and top. Structures, and every value that names no other method, are from r²SCAN+rVV10 on Γ alone, at its own lattice constant. The values of HSE06+rVV10, rev-vdW-DF2, RPBE are single points at those structures, and not their own minima or saddles. HSE06's rVV10 has our DFT code's own fitted damping. RPBE has no dispersion. Each value under energies includes the change that r²SCAN+rVV10 gave on a Γ-centred 3×3 k-mesh. The periodic cell is neutral, with one guest, and the sheet free-standing, with no substrate, metal film or field. Energies are static, with no zero-point or thermal terms, and with collinear spin and no spin–orbit coupling.", "search": "The learned potential PET-MAD-S 1.6 proposed the structures: it dropped the atom on up to ten spots of each face (or of one, where they're alike) and put it at 16 random places in the sheet, all within 2.4 Å of the defect's middle, and relaxed 14 ways through, of which 1 had its minima relaxed in DFT. The minima and tops given here were then relaxed in r²SCAN+rVV10, with every atom free and the cell fixed, the tops by a climbing elastic band. The atom was also dropped into the widest channel in r²SCAN+rVV10 itself. The path is the lowest over all those hops, which may be joined through copies by symmetry. Hops that looked far lower than the highest weren't climbed. No path was tried on which the atom stays behind in place of one of the sheet's, so a lower route may exist. The landings and the path were chosen on the coarser k-mesh. In choosing the deepest minimum, two more within 0.15 eV of the lowest were also compared on the finer one.", "lab_check": "The barriers are unchecked, as we found no measured one for a metal's passage through a known opening. Against related measurements, mostly on supported sheets or bulk crystals, r²SCAN+rVV10 missed two of our marks. Taking a top under the free atom's energy plus 0.3 eV as passable, it gave 4 of 5 reported outcomes (3 of them inferred with DFT's help), but not the only one that was blocked, Au at bilayer silica. For K on graphene it gave a binding 46% (0.46 eV) stronger, and a height just over 7% lower, than those on graphite, against marks of 25% and 7%. It met our marks on 6 bond lengths in graphene's holes (1.2% off on average; 4 are EXAFS fits of N-doped carbon powders) and on adatoms' sites and magnetism (5 of 6 right, but not Co's site).", "known_errors": "The search can miss a lower path or minimum. A second one, with other random starts and twice the effort, moved 5 of 58 random cases' barriers by over 0.1 eV: one down by 0.4 eV (53%), and four up by 8 to 14%. Another learned potential led DFT to a barrier over 0.1 eV lower in 2 of 27 (by 4 to 5%), and to such a deeper minimum in 1 of 28 (by 7% of its binding). Cells about twice as large moved 10 barriers by 0.05 eV on average (1.5% of their mean, but 45% of the smallest), and their binding energies by up to 7%, though the cases that depend most on the k-mesh weren't among them. In 4 cases VASP, on the same structures, differed by up to 0.02 eV in the barrier (at most 8%) and up to 0.13 eV in the binding energy (29% of that one).", "definitions": "A minimum counts if the guest has pulled none of the sheet's atoms from its place and lies within 3.2 Å of the defect's axis, or else only where no other was found. A landing is the lowest such one that an atom dropped from that side relaxed into, which can lie within the sheet, or at which the proposed paths stopped at over 2.1 Å from the middle on that side, if the way from there has the same top. A barrier is the path's top over that landing, so it leaves out the energy to get away again afterwards. The binding energy is the free atom's and the empty sheet's, less that of the deepest minimum that counts, which needn't lie on the path. A height is over the sheet's middle plane, as that lies about the atom. The solid metal is bcc Fe.", "empty_sheet": {"cell": "Mo27S48", "unstrained_lattice_constant_A": 3.172, "faces_are_alike": true, "widest_straight_channel_radius_to_the_nuclei_A": 1.84, "cell_moment_muB": {"r²SCAN+rVV10": 2.0, "HSE06+rVV10": 2.0, "rev-vdW-DF2": 0.0, "RPBE": 2.0}, "highest_filled_and_lowest_empty_level_from_the_upper_vacuum_eV": {"r²SCAN+rVV10": [-5.76, -5.4], "HSE06+rVV10": [-6.04, -5.14]}, "about": "This is the lowest form that was found from starts near the plain cut. One whose atoms have hopped to other sites could be lower.", "largest_move_as_the_opening_relaxed_A": 0.34}, "free_atom_moment_muB": {"r²SCAN+rVV10": 4.0, "HSE06+rVV10": 4.0, "rev-vdW-DF2": 4.0, "RPBE": 4.0}, "outcome": "In r²SCAN+rVV10 the cell's moment is 4 μB at the upper landing and 2 at the top, so the barrier assumes that the spin changes freely on the way. In r²SCAN+rVV10 the opening holds the atom 2.6 eV more tightly than the perfect sheet does, so getting away costs more than passing.", "energies": {"barrier_from_above_eV": {"r²SCAN+rVV10": 1.48, "HSE06+rVV10": 1.9, "rev-vdW-DF2": 0.9, "RPBE": 1.36}, "binding_energy_eV": {"r²SCAN+rVV10": 4.73, "HSE06+rVV10": 3.98, "rev-vdW-DF2": 4.93, "RPBE": 4.17}, "top_over_the_free_atom_eV": {"r²SCAN+rVV10": -3.25, "HSE06+rVV10": -2.07, "rev-vdW-DF2": -4.02, "RPBE": -2.81}, "deepest_minimum_over_the_solid_metal_eV": {"r²SCAN+rVV10": 0.16}, "top_over_the_solid_metal_eV": {"r²SCAN+rVV10": 1.63}, "deepest_minimum_over_an_adatom_on_the_perfect_sheet_eV": {"r²SCAN+rVV10": -2.65, "HSE06+rVV10": -2.94, "rev-vdW-DF2": -2.64, "RPBE": -2.6}, "top_over_an_adatom_on_the_perfect_sheet_eV": {"r²SCAN+rVV10": -1.18, "HSE06+rVV10": -1.04, "rev-vdW-DF2": -1.74, "RPBE": -1.24}}, "agreement": {"barrier_from_above": "The 4 functionals span 1.00 eV (68% of r²SCAN+rVV10's value), and agree on the sign.", "binding_energy": "The 4 functionals span 0.95 eV (20% of r²SCAN+rVV10's value), and agree on the sign.", "top_over_the_free_atom": "The 4 functionals span 1.95 eV (60% of r²SCAN+rVV10's value), and agree on the sign."}, "rates": {"about": "log₁₀ of the passages a second of an atom at the upper landing, by Arrhenius's law with an assumed, and not calculated, attempt frequency of 10¹³ per second. It leaves out getting away on the far side, and the atom's leaving by easier ways.", "at_100_C": {"r²SCAN+rVV10": -7.0, "HSE06+rVV10": -12.7, "rev-vdW-DF2": 0.8, "RPBE": -5.4, "spread_in_decades": 13.5}, "at_400_C": {"r²SCAN+rVV10": 1.9, "HSE06+rVV10": -1.2, "rev-vdW-DF2": 6.3, "RPBE": 2.8, "spread_in_decades": 7.5}}, "landing_from_above": {"height_A": 1.63, "nearest_neighbours_A": {"Mo": [2.46, 2.54, 2.55]}, "guest_hirshfeld_moment_muB": 3.15, "guest_bader_charge_e": 0.29, "largest_move_of_a_sheet_atom_A": 0.41, "cell_moment_muB": {"r²SCAN+rVV10": 4.0, "HSE06+rVV10": 4.0, "rev-vdW-DF2": 4.0, "RPBE": 4.0}, "highest_filled_and_lowest_empty_level_from_the_upper_vacuum_eV": {"r²SCAN+rVV10": [-5.64, -5.17], "HSE06+rVV10": [-5.91, -5.04]}}, "top_of_the_path": {"height_A": 0.0, "nearest_neighbours_A": {"Mo": [2.21, 2.26, 2.26]}, "guest_hirshfeld_moment_muB": 2.0, "guest_bader_charge_e": -0.12, "sheet_bonds_opened": ["Mo–Mo from 2.81 to 3.81 Å", "Mo–Mo from 2.84 to 4.18 Å"], "largest_move_of_a_sheet_atom_A": 1.06, "cell_moment_muB": {"r²SCAN+rVV10": 2.0, "HSE06+rVV10": 0.0, "rev-vdW-DF2": 2.0, "RPBE": 2.0}, "highest_filled_and_lowest_empty_level_from_the_upper_vacuum_eV": {"r²SCAN+rVV10": [-5.85, -5.61], "HSE06+rVV10": [-6.06, -5.53]}, "energy_of_bending_the_sheet_alone_eV": 1.06}, "path": {"about": "From above to below, in r²SCAN+rVV10, without the finer mesh. Energies count from the landing from above, and the images' include the smearing's entropy.", "steps": [{"minimum_eV": 0.0, "height_A": 1.63, "nearest_neighbours_A": {"Mo": [2.46, 2.54, 2.55]}}, {"hop": "climbed", "top_eV": 1.4, "images_height_A": [1.63, 1.51, 0.81, 0.0, -1.1, -1.62], "images_eV": [0.0, 0.04, 0.75, 1.4, 0.4, 0.0], "images_cell_moment_muB": [4.0, 2.0, 2.0, 2.0, 2.0, 4.0]}, {"minimum_eV": 0.0, "height_A": -1.63, "nearest_neighbours_A": {"Mo": [2.46, 2.54, 2.55]}}], "crosses_this_far_from_the_axis_A": 1.6}, "structures": {"about": "Cartesian positions in Å, from r²SCAN+rVV10, of the guest and of 24 of the sheet's atoms about its way.", "cell": [[14.276, 8.242, 0.0], [-14.276, 8.242, 0.0], [0.0, 0.0, 17.0]], "empty": ["Mo 3.05 1.74 0.00", "S -3.13 3.54 1.55", "S -3.13 3.54 -1.55", "Mo 0.00 1.65 0.00", "Mo -1.56 4.42 0.00", "S 0.00 3.32 1.59", "S 0.00 3.32 -1.59", "Mo 1.56 4.42 0.00", "S 3.13 3.54 1.55", "S 3.13 3.54 -1.55", "Mo -3.07 -3.56 0.00", "S -1.51 -4.49 1.54", "S -1.51 -4.49 -1.54", "Mo 0.00 -3.51 0.00", "Mo -1.57 -0.68 0.00", "Mo 1.57 -0.68 0.00", "S 2.95 -1.66 1.58", "S 2.95 -1.66 -1.58", "Mo -4.66 -0.88 0.00", "S -2.95 -1.66 1.58", "S -2.95 -1.66 -1.58", "S -4.67 0.93 1.55", "S -4.67 0.93 -1.55", "Mo -3.05 1.74 0.00"], "landing_from_above": ["Fe -1.34 0.97 1.60", "Mo 3.06 1.78 -0.02", "S -3.13 3.56 1.54", "S -3.14 3.59 -1.57", "Mo 0.31 1.63 -0.10", "Mo -1.54 4.42 -0.01", "S 0.05 3.29 1.55", "S 0.03 3.40 -1.62", "Mo 1.57 4.46 -0.01", "S 3.15 3.57 1.54", "S 3.16 3.58 -1.56", "Mo -3.09 -3.59 0.01", "S -1.52 -4.50 1.56", "S -1.52 -4.50 -1.54", "Mo -0.02 -3.50 0.01", "Mo -1.34 -1.02 0.01", "Mo 1.42 -0.77 0.00", "S 2.87 -1.64 1.60", "S 2.86 -1.65 -1.58", "Mo -4.63 -0.88 0.00", "S -2.91 -1.71 1.60", "S -2.92 -1.71 -1.57", "S -4.67 0.92 1.55", "S -4.69 0.91 -1.58", "Mo -3.12 1.78 -0.02"], "top_of_the_path": ["Fe -1.47 0.53 0.00", "Mo 3.08 1.85 0.00", "S -3.16 3.70 1.60", "S -3.16 3.70 -1.60", "Mo 0.36 1.86 0.00", "Mo -1.57 4.50 0.00", "S 0.08 3.50 1.61", "S 0.08 3.50 -1.61", "Mo 1.64 4.56 0.00", "S 3.19 3.64 1.56", "S 3.19 3.64 -1.56", "Mo -3.15 -3.75 0.00", "S -1.62 -4.69 1.60", "S -1.62 -4.69 -1.60", "Mo -0.14 -3.79 0.00", "Mo -1.12 -1.65 0.00", "Mo 1.44 -0.49 0.00", "S 2.84 -1.61 1.55", "S 2.84 -1.60 -1.55", "Mo -4.55 -0.87 0.00", "S -2.87 -1.88 1.57", "S -2.87 -1.88 -1.57", "S -4.67 0.92 1.57", "S -4.67 0.92 -1.57", "Mo -3.21 1.97 0.00"]}, "run_times": ["relaxation with r²SCAN+rVV10 in our DFT code (3 atoms): 6 s on 8 vCPUs (AMD EPYC).", "starting structures, relaxed by the learned potential PET-MAD-S 1.6 (75 atoms): 55 s on 4 vCPUs (AMD EPYC).", "r²SCAN+rVV10 relaxations in our DFT code, with searches for lower electronic states, 25 runs (75 to 76 atoms): 356 to 1,964 s each on 16 vCPUs (AMD EPYC, Intel Xeon).", "a search for resting places and paths, by the learned potential PET-MAD-S 1.6 (76 atoms): 1,312 s on 8 vCPUs (AMD EPYC).", "r²SCAN+rVV10 climbing elastic band in our DFT code, with a search for lower electronic states at its top (76 atoms): 3,329 s on 16 vCPUs (AMD EPYC).", "single points in our DFT code, with searches for lower electronic states, by r²SCAN+rVV10, rev-vdW-DF2, RPBE, 6 runs (1 to 76 atoms): 396 to 1,025 s each on 16 vCPUs (AMD EPYC, AMD EPYC 9755, Intel Xeon 6975P-C).", "HSE06+rVV10 single point in our DFT code, started from r²SCAN+rVV10's, with searches for lower electronic states, 2 runs (76 atoms): 105 to 147 s each on one H100.", "single points in our DFT code, with searches for lower electronic states, by r²SCAN+rVV10 (75 atoms): 555 s on 16 vCPUs (AMD EPYC).", "HSE06+rVV10 single point in our DFT code, started from r²SCAN+rVV10's, with searches for lower electronic states, 2 runs (1 to 75 atoms): 28 to 62 s each on one H200.", "r²SCAN+rVV10 relaxation of the solid metal in our DFT code (1 atoms): 9 s on 8 vCPUs (AMD EPYC)."]}